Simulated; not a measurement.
{"formula": "Pt2AlSi", "space_group": "P2_1/m", "property": "optical response and colour of a metal", "method": {"name": "r²SCAN", "program": "dft", "known_error": "In our tests on 21 metals, its reflectance near 633 nm missed the measured one by 4 percentage points in the median, but by 19 to 28 in copper, TiN and AuAl₂, and in an earlier test by 38 in VN."}, "notes": ["The spectrum is that of independent particles, without local fields or spin–orbit coupling. The free electrons' damping isn't calculated, but taken as 0.1 eV. The transitions between bands are smeared by 0.1 eV, and their lifetimes, which would smooth peaks and dips, are left out.", "A reflectance is a flat surface's at normal incidence, and the colour is that of its mirror reflection in daylight. They and ε are means over polarisations. The film is free-standing and has that mean ε, and the sunlight is AM1.5G. The sphere is far smaller than the wavelength, and a value for a range is a mean over photon energy.", "The lowest plasmon is taken as the first energy at which ε₁ rises through zero with an ε₂ under 2, or under 5 if that zero is sharp. The strongest peak of energy loss can lie far higher. Over 8 eV ε₁ often grazes zero, so the plasmon can be many eV wide, and another zero could have counted. Its energy hasn't been tested against measurement."], "values": {"unscreened_plasma_energy_of_free_electrons_eV": 6.69, "least_unscreened_plasma_energy_over_polarisations_eV": 5.56, "polarisation_of_plasmon_and_onset": "in the direction in which the crystal conducts best", "lowest_plasmon_eV": 19.36, "interband_onset_eV": null, "reflectance_percent": {"450 nm": 52, "550 nm": 49, "633 nm": 50, "650 nm": 50}, "permittivity_at_633_nm": {"ε1": -6.4, "ε2": 10}, "interband_ε2": {"0.5 eV": 30, "0.75 eV": 24, "1 eV": 23, "1.25 eV": 14, "1.5 eV": 13, "2 eV": 9.4, "3 eV": 9.7, "5 eV": 8.5}, "plasmonic_quality_−ε1/ε2_at_633_nm": 0.62, "colour_CIELAB": {"L*": 76, "a*": 2, "b*": -2, "C*": 3}, "sunlight_absorbed_by_an_opaque_piece_percent": 36, "daylight_through_a_10_nm_film_percent": 41, "width_of_hyperbolic_range_eV": 0.8, "absorption_of_a_small_sphere_in_water_um2_per_um3": {"400 to 700 nm": 15, "700 to 1350 nm": 9.7}, "mean_interband_ε2_from_800_to_2500_nm": 20}, "structure": {"cell": {"a": 3.8, "b": 5.366, "c": 6.335, "beta": 92.87}, "sites": [["Pt", "4f", 0.2229, 0.0008, 0.2247], ["Al", "2e", 0.7392, 0.25, 0.4214], ["Si", "2e", 0.2858, 0.25, 0.8964]], "relaxed_in": "r²SCAN", "starting_structure": "a calculated one from the Alexandria database"}, "ground_state": {"method": "r²SCAN", "program": "dft", "energy_above_hull_meV_per_atom": 104, "magnetic_order": "none"}, "notes_on_the_results": {"notes": ["The free electrons' plasma energy is 6.69 eV (7.9 at 11° from a, 6.4 at 14° from c and 5.6 along b). The plasmon is given for light polarised in the direction in which the crystal conducts best. That polarisation's ε₁ first rises through zero at 4.83 eV, but with an ε₂ of 5.2 that is too damped to count as a plasmon. The lowest zero that is sharp, or has little loss, is the plasmon at 19.36 eV.", "Up to 8 eV, the mean ε₂ of the transitions between bands has a local peak of 12 at 2.6 eV. For light polarised in the direction in which the crystal conducts best, the ε₂ of the transitions between bands is already over 1 at 0.3 eV, the lowest energy that is looked at, so no onset is given. A clear window, in which it stays under 1 just above the plasmon, is looked for only where the plasmon lies under 5 eV.", "At 633 nm, by axis, ε is −20 + 13i at 7° from a, −3.3 + 15i nearly perpendicular to the ab plane and 4.1 + 2.3i along b. Depending on the polarisation, the reflectance runs from 15 to 80%, a contrast of 64 points by the unrounded values.", "Between 0.5 and 5 eV, a small sphere of it in water absorbs with its most prominent peak at 1.50 eV, where its cross-section for each volume is 24 μm² per μm³ and ε is −3.3 + 2.6i for the polarisation that absorbs most. By 5 eV that cross-section has risen further, to 57. The sphere's plasmon needs ε₁ near −3.5 and a small ε₂.", "From 1.82 eV to 2.62 eV the crystal is hyperbolic: ε₁ is negative for one polarisation and positive for another, and in both larger in size than ε₂. The loss matters least at 2.04 eV, where ε is −18 + 11i at 8° from a and 5.0 + 2.5i along b. Its lower end is set by the positive ε₁, and just beyond it ε is 2.2 + 2.2i along b. Its upper end is set by the negative ε₁, and just beyond it ε is −8.3 + 8.4i along a."]}, "run_times": {"this_property": ["r²SCAN single point with independent-particle optics (8 atoms, 480 k-points, 240-point k-mesh for the optics, 105 bands, k·p interpolation between the k-points): 2.3 min on 4 vCPUs (Intel Xeon)."]}}